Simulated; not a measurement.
{"property": "adsorption energy", "adsorbate": "SiF4", "adsorbate_name": "silicon tetrafluoride", "adsorbate_formula": "F4Si", "surface": "bare wurtzite ZnO(10-10)", "series": ["Adsorption of the compounds SiX4 on bare wurtzite ZnO(10-10), changing the ligands", "Adsorption of SiF4 on the bare nonpolar faces of hexagonal semiconductors, changing the compound", "Adsorption of SiF4 on bare oxides, changing the oxide", "Adsorption of SiF4 on wurtzite ZnO(10-10), changing how the surface is ended"], "definition": "The energy of the slab with one adsorbate, less those of the relaxed clean slab and the free adsorbate, so that a negative one means binding. It has no zero-point, thermal or spin–orbit term.", "method": "Plane-wave PAW DFT, with a dipole correction and Gaussian smearing of 0.01 eV, extrapolated to none. r²SCAN+rVV10 relaxed the slabs at a cutoff of 570 eV with the Γ point. rev-vdW-DF2, RPBE-D3, HSE06-D3 and ωB97M-V are self-consistent single points on those structures, at 510 eV (570 for ωB97M-V). D3 is the dftd3 library's, with zero damping for RPBE and Becke–Johnson damping for HSE06. The free adsorbate is in a box, at Γ. The DFT code's cutoffs are the middle of a smooth edge, and its single points have its search for lower electronic states. The slab's runs have no spin, and that with the adsorbate was tested for a magnetic state.", "slab": "The slab was cut from the bulk crystal, with 4 bilayers, of which the lowest 2 are held. Its back is bare and relaxed. Its cell has 64 Zn and 64 O, and one adsorbate on one side, which is 0.75 per nm².", "search": "The learned potential PET-MAD with D3 and another learned potential proposed poses from 208 starts and 48 further moves. DFT took a few steps in 5 trials, and went on to relax 1. The search was for the whole molecule, and didn't look for its reactions, whose products may lie much lower. Starts were put in contact, so a barrier may lie between the gas and a structure here.", "known_errors": "Against 25 measured energies of small molecules on bare MgO, TiO₂ and ZnO, r²SCAN+rVV10 passed our check. It missed them by 0.12 eV on average (20% of their mean), always binding too strongly, and changes between like cases by 0.08 eV (23%). The other methods' errors in the energies were 9% in rev-vdW-DF2, 17% in RPBE-D3, 24% in HSE06-D3 and 19% in ωB97M-V. None of those adsorbates had F or Si, so this case counts as unchecked. In 76 adsorptions of molecules on silicon and, less often, its oxide and nitride, mostly weak ones, the mean differences from our values corrected to CCSD(T) were 8% (0.05 eV) for r²SCAN+rVV10, 10% for rev-vdW-DF2, 12% for ωB97M-V, 15% for RPBE-D3 and 17% for HSE06-D3. In 70 random cases, two searches that were at least as thorough as this one differed by over 0.05 eV in five (by up to 1.2 eV, or about 50%), and in a sixth only one of them found a minimum with the molecule whole. So a lower structure is missed in a few per cent or more. In 25 cases, 1.3 to 2 times the area moved the energy by 0.02 eV on average (1%), and 0.19 at most. In 27 cases on nine crystalline faces, a slab half as thick again moved it by 0.01 eV on average (1%) and 0.08 at most, but on rutile TiO₂(110) the thickness moved it by up to 0.3 eV (12%).", "adsorption_energy_eV": {"r²SCAN+rVV10": -1.9, "rev-vdW-DF2": -1.5, "RPBE-D3": -1.46, "HSE06-D3": -1.91, "ωB97M-V": -1.99}, "agreement": "The 5 functionals agree on the sign. They span 0.53 eV, or 28% of r²SCAN+rVV10's value.", "log10_of_the_desorption_rate_per_s": {"about": "Only an estimate, which takes the binding energy for the barrier. Its prefactor of 1e16 per second is assumed, and could be off by two or three powers of ten. Each 0.1 eV of error in the energy is about another, and r²SCAN+rVV10 mostly binds too strongly, so the true rate is probably higher, and may lie outside the range. A reaction may come first.", "150 °C": {"r²SCAN+rVV10": -7, "range_over_the_functionals": [-8, -1]}, "300 °C": {"r²SCAN+rVV10": -1, "range_over_the_functionals": [-1, 3]}}, "in_r²SCAN+rVV10": {"geometry": {"about": "A bond here is a distance within 0.4 Å of the sum of two covalent radii, or 0.3 Å with H.", "binding": "Its Si is bonded to 1 O of the surface; 2 of its F are each bonded to 1 Zn of the surface.", "bonds_to_the_surface": {"adsorbate Si (which had bonds to 4 F) to surface O (which had bonds to 3 Zn)": {"ang": [1.68], "bond_index_ICOBI": [0.73]}, "adsorbate F (which had bonds to 1 Si) to surface Zn (which had bonds to 3 O)": {"ang": [2.0, 2.04], "bond_index_ICOBI": [0.14, 0.12]}}, "height_of_its_lowest_F_over_the_outermost_O_ang": 1.5, "its_most_changed_bonds_free_and_adsorbed_ang": {"Si–F": [[1.559, 1.77], [1.559, 1.733], [1.559, 1.58], [1.559, 1.58]]}, "largest_move_in_the_slab_but_for_H_ang": {"Zn": 0.32}, "shortest_distance_to_its_periodic_images_ang": 6.91}, "parts_of_the_energy_eV": {"straining_the_slab": 0.8, "straining_the_adsorbate": 3.51, "joining_the_two_in_those_shapes": -6.21}, "rVV10's_term_within_the_whole_eV": -0.27, "bader_charges_e": {"net_on_the_adsorbate's_atoms": -0.01, "at_its_closest_bonds_before_and_after": {"adsorbate Si (which had bonds to 4 F)": [3.4, 3.38], "surface O (which had bonds to 3 Zn)": [-1.25, -1.49], "adsorbate F (which had bonds to 1 Si)": [-0.85, -0.83], "surface Zn (which had bonds to 3 O)": [1.25, 1.34]}}, "dipole_of_the_free_adsorbate_debye": 0.0, "shift_of_the_vacuum_level_on_adsorption_eV": 0.65, "vibrations": {"about": "Harmonic and unscaled. The slab is fixed but for atoms bonded to the adsorbate (unless 6.5 or more times as heavy as their partner), so some modes are partly the slab's. The zero-point change is with all of it fixed. The adsorbed list has only modes with over 12% of their kinetic energy on the adsorbate, so it may lack the Si–O stretching against the surface, in which mostly the slab's lighter atom moves. Modes against the surface are rough, and those under 100 cm⁻¹ aren't listed.", "free_per_cm": [1028, 1026, 1025, 790, 381, 380, 380, 260, 259], "adsorbed_per_cm": [991, 910, 744, 592, 558, 490, 474, 473, 434, 372, 330, 306, 265, 223, 204, 159, 123, 111, 109], "change_of_zero_point_energy_on_adsorption_eV": 0.02}, "structure": {"about": "In Å, from the slab's nearest atom, with z along the outward normal.", "cell_ang": [[12.903, 0.0, 0.0], [0.0, 10.392, 0.0], [0.0, 0.0, 26.0]], "adsorbate": ["Si 0.00 0.22 1.66", "F 0.00 -1.54 1.80", "F 0.00 1.94 1.46", "F -1.36 0.29 2.46", "F 1.36 0.29 2.46"], "nearest_atoms_of_the_slab": ["O 0.00 0.00 0.00", "Zn 0.00 -2.05 -0.13", "Zn 0.00 3.27 -0.09", "O 1.60 2.54 -1.00", "O -1.60 2.54 -0.99", "O -3.20 -0.06 -0.05", "O 3.20 -0.06 -0.05", "Zn 1.69 0.61 -0.96", "Zn -1.69 0.61 -0.96", "O -1.60 -2.66 -0.96", "O 1.60 -2.66 -0.96", "O 0.00 5.13 -0.04", "Zn -3.23 -1.88 -0.34", "Zn 3.23 -1.88 -0.34"]}}, "orbital_levels_from_the_vacuum_eV": {"about": "A thin slab's edges differ from a thick crystal's, and may be those of either face. An empty level within 1.2 eV of the vacuum is left out.", "r²SCAN+rVV10": {"clean_slab_over_the_whole_zone": {"highest_filled": -5.9, "lowest_empty": -4.64}, "free_adsorbate": {"highest_filled": -11.15}, "with_the_adsorbate_on_the_mesh": {"highest_filled": -6.56, "lowest_empty": -5.26, "shares_of_those_on_the_adsorbate": [0.0, 0.01]}}, "HSE06": {"clean_slab_over_the_whole_zone": {"highest_filled": -6.7, "lowest_empty": -4.16}, "free_adsorbate": {"highest_filled": -12.4}, "with_the_adsorbate_on_the_mesh": {"highest_filled": -7.41, "lowest_empty": -4.82, "shares_of_those_on_the_adsorbate": [0.0, 0.01]}}}, "runs_below": "They are those on the slab with its adsorbate, and any that ran out of memory. The references' had like inputs, and are left out with their warnings. The first steps were stopped after six on purpose, which the DFT code can call a failure.", "run_times": ["relaxations with a learned potential, and not DFT (133 atoms): 31 s on one shared H100.", "search for poses with the learned potential PET-MAD-S 1.6.0 and D3 (133 atoms): 1,147 s on 16 vCPUs (AMD EPYC).", "r²SCAN+rVV10 first steps from several poses in the DFT code, 2 runs (133 atoms): 149 to 624 s each on 8 vCPUs (Intel Xeon).", "r²SCAN+rVV10 forces at displaced structures, for vibrations, in the DFT code (133 atoms): 3,102 s on 8 vCPUs (Intel Xeon).", "r²SCAN+rVV10 single point (133 atoms): 374 s on 8 vCPUs (Intel Xeon).", "rev-vdW-DF2 and RPBE single points (133 atoms): 121 s on 8 vCPUs (Intel Xeon).", "HSE06 single point (133 atoms): 1,053 s on 8 vCPUs (Intel Xeon).", "ωB97M-V single point (133 atoms): 1,201 s on 8 vCPUs (Intel Xeon)."]}